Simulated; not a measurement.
{"material": "amorphous SiO₂/largely crystalline HfO₂ with an oxide layer of 50% Mg and 50% Zr", "family": "dipole layers between amorphous silica and largely crystalline hafnia", "design": {"dopant": "Zr", "codopant": "Mg", "share": 50}, "added_cations_1e14_per_cm2": {"Mg": 3.63, "Zr": 3.63}, "method": "Learned potentials made this structure. NEP89 quenched the two films, and PET-MAD relaxed them, and then, with every mass set to 25 u, melted the middle of the stack at 5000 K, held it at 3200 K for 4.5 ps, cooled it to 1400 K in 9 ps and then to 100 K, and relaxed it. r²SCAN at 500 eV (PAW, Γ point, dipole correction) then relaxed it for up to 12 steps, towards 0.12 eV/Å. Atoms tagged 0 stayed where the potentials put them, and those tagged 2 moved as one body. The undoped stacks' and crystalline oxides' values were calculated beforehand in the DFT code, with the same PAW files. A threshold shift is the vacuum step of a blank, which is the same stack with a layer of HfO₂, less this stack's.", "check_against_measurements": "This method missed its check: for six elements, differences between mean shifts were 0.32 V off, where 0.25 was allowed and predicting no change gives 0.44. That supports a large change's direction, and not its size. The other quantities are unchecked. No measured shift was compared for Zr.", "limits": "There is no silicon channel, gate metal or fixed charge, and the layer was put at the interface by hand. The potentials have no explicit long-range electrostatics. PET-MAD's energies favour large dipoles more than r²SCAN's do, so it probably exaggerates differences between layers. The slab's free faces can set its gap. The melt's height is fixed by an assumed volume for each oxide, which the added thickness mostly repeats.", "note": "This is one small glass. Its step scatters from glass to glass by 0.6 to 1.2 V, depending on the layer, so only the mean of many is a prediction. A state's shares are as the DFT code divides it among the atoms, and another division would give other shares.", "zero_of_the_shifts": "The blank only adds HfO₂ to HfO₂, which should shift nothing, yet its vacuum step lies 0.26 ± 0.05 V from that of the stack with no layer, for an unknown cause. So the zero of these shifts is unsure by about that much, and those from the blank were mostly more negative than the measured ones. This layer's mean shift is negative from the blank and positive from the stack with no layer, so the calculation doesn't show which way it moves a threshold.", "threshold_shift_of_all_cells_V": {"mean": -0.186, "standard_error": 0.068, "cells": 127, "mean_from_the_stack_with_no_layer": 0.075}, "r2SCAN": {"vacuum_step_hafnia_less_silica_eV": -1.072, "slab_gap_eV": 4.45, "highest_filled_state_shares": {"O": 0.95, "Si": 0.0, "Hf": 0.05, "Zr": 0.0, "Mg": 0.0}, "lowest_empty_state_shares": {"O": 0.42, "Si": 0.0, "Hf": 0.48, "Zr": 0.1, "Mg": 0.0}, "threshold_shift_V": -0.512, "largest_force_left_eV_per_angstrom": 0.098, "dopants": {"Mg": {"effective_coordination_number": 4.76, "oxygen_bond_angstrom": 2.03, "share_of_its_oxygens_on_Si": 0.35, "share_of_its_oxygens_on_Hf": 0.75}, "Zr": {"effective_coordination_number": 4.99, "oxygen_bond_angstrom": 2.069, "share_of_its_oxygens_on_Si": 0.25, "share_of_its_oxygens_on_Hf": 0.75}}, "Si_O_Si_bridges": 42, "oxygens_on_one_Si": 12, "O_O_bonds": 0}, "structure_from_the_learned_potentials": {"cell_angstrom": [10.5, 10.5, 29.0], "elements": "O O Si O O O O Si O O O Si O O O Si O Si Si O O O O O O O Si O Si Si O O O Si O O Si O Si O Si O O O O Si O O Si O Si O O O O Si O O Si O O Si Si O O Si Si O Si Si O O O Hf O Hf O Hf Hf Hf Hf Hf O O O O O Hf O O O O O O O Hf O Hf O Hf O Hf O O Hf O Hf O Hf O O O Hf O O O O Hf O O O O O Hf O Hf Hf O O O Hf O Hf O O O O Hf O Hf O O O O O O Zr O O Mg Mg O O Zr O Mg O O Zr O Zr Mg O O", "tags": "01110110011110011111010011011001010100000110011000001100011110110000110111122212122222121112121122212221112212111122212212121121121111112222212111111111111111111111", "positions_angstrom": [[8.967, 6.445, 8.414], [8.088, 1.252, 14.883], [1.732, 0.139, 10.833], [5.139, 6.801, 9.942], [9.405, 0.626, 8.3], [7.748, 3.945, 13.377], [9.564, 4.738, 10.623], [9.169, 3.607, 6.545], [5.308, 5.463, 5.587], [5.091, 2.385, 11.463], [2.062, 3.979, 18.027], [7.442, 9.615, 11.92], [3.445, 8.344, 13.413], [7.286, 8.563, 8.178], [1.901, 3.538, 7.827], [3.1, 7.713, 14.874], [3.243, 0.178, 14.429], [2.028, 4.374, 9.233], [9.501, 10.265, 9.651], [2.58, 9.6, 9.876], [4.008, 9.13, 7.667], [3.627, 4.732, 9.404], [6.119, 5.39, 8.019], [0.86, 5.498, 9.088], [3.848, 6.295, 14.915], [8.182, 10.163, 10.576], [3.455, 10.267, 8.662], [5.578, 1.797, 14.193], [3.237, 9.896, 13.022], [6.698, 5.622, 6.467], [3.082, 10.198, 5.505], [0.21, 0.401, 10.48], [2.336, 0.606, 7.839], [6.751, 0.659, 14.176], [7.866, 4.524, 6.12], [1.856, 9.602, 17.837], [9.377, 0.523, 6.673], [7.292, 7.122, 6.112], [1.704, 3.716, 6.225], [3.676, 7.601, 5.371], [1.979, 0.696, 6.244], [1.764, 10.093, 12.358], [6.114, 8.714, 11.549], [3.804, 6.419, 7.551], [4.608, 0.813, 9.185], [6.629, 5.083, 13.383], [4.304, 0.016, 11.954], [8.884, 2.026, 6.221], [8.414, 7.812, 9.089], [9.402, 3.874, 8.13], [4.685, 5.792, 8.742], [0.396, 0.261, 6.096], [1.548, 3.753, 10.656], [0.175, 1.44, 15.126], [2.661, 4.949, 5.662], [9.754, 5.168, 9.035], [0.123, 4.007, 5.863], [1.518, 7.485, 15.182], [4.842, 2.688, 13.048], [0.746, 5.233, 12.782], [7.794, 7.277, 10.446], [7.172, 8.71, 6.544], [0.286, 4.189, 11.614], [2.641, 1.485, 10.716], [8.358, 9.813, 6.175], [4.127, 9.036, 6.05], [3.829, 6.07, 5.968], [2.122, 2.226, 5.668], [6.286, 7.193, 11.014], [4.24, 1.184, 10.783], [5.762, 9.239, 5.878], [9.75, 8.716, 9.241], [7.187, 4.3, 20.049], [5.786, 5.719, 19.571], [0.554, 1.804, 19.054], [3.796, 9.443, 22.094], [0.295, 5.561, 23.574], [2.044, 1.606, 23.197], [3.638, 8.579, 18.201], [7.292, 4.199, 22.104], [5.61, 0.62, 19.424], [2.045, 6.858, 23.202], [9.035, 5.609, 21.622], [7.297, 8.006, 23.629], [9.032, 0.358, 21.611], [0.294, 8.004, 23.624], [3.158, 1.627, 16.58], [0.294, 4.195, 22.099], [7.071, 9.621, 19.916], [3.805, 8.519, 16.101], [7.442, 1.69, 19.709], [5.547, 8.328, 21.813], [4.713, 6.859, 18.219], [2.043, 5.608, 21.618], [9.6, 7.556, 18.596], [0.5, 7.859, 17.239], [7.292, 2.754, 23.626], [7.294, 9.444, 22.094], [9.041, 3.082, 21.81], [9.217, 2.764, 14.078], [9.044, 8.328, 21.81], [0.293, 9.444, 22.095], [7.289, 0.312, 23.568], [9.548, 8.81, 16.014], [0.46, 5.615, 14.756], [6.972, 7.612, 16.714], [9.04, 1.608, 23.196], [5.543, 3.082, 21.812], [1.946, 0.425, 19.469], [5.546, 5.61, 21.62], [3.683, 1.596, 19.364], [8.247, 8.814, 13.061], [7.446, 3.214, 18.337], [5.745, 2.135, 17.895], [3.796, 0.309, 23.567], [2.046, 3.079, 21.807], [0.295, 2.752, 23.619], [9.302, 0.812, 19.5], [5.542, 0.359, 21.608], [3.795, 8.003, 23.624], [8.893, 4.669, 18.111], [2.045, 8.329, 21.81], [8.799, 10.183, 17.996], [5.546, 6.858, 23.207], [7.292, 6.957, 19.633], [3.884, 3.027, 17.786], [5.542, 1.604, 23.197], [9.286, 6.537, 14.414], [3.93, 4.554, 19.832], [0.286, 0.311, 23.567], [7.792, 8.444, 18.371], [6.247, 4.841, 17.787], [2.079, 5.391, 19.458], [9.721, 4.035, 15.468], [4.437, 4.235, 16.25], [0.251, 9.892, 20.046], [7.291, 5.562, 23.584], [9.043, 6.859, 23.206], [3.791, 2.751, 23.626], [3.794, 4.195, 22.101], [2.041, 0.356, 21.614], [9.044, 2.198, 17.547], [3.794, 5.561, 23.576], [0.295, 4.703, 19.896], [6.423, 6.065, 12.138], [3.714, 9.547, 19.965], [5.429, 6.058, 16.37], [5.193, 9.92, 17.839], [6.301, 9.856, 14.979], [4.612, 10.393, 15.937], [9.338, 0.441, 16.261], [1.738, 3.902, 15.172], [6.655, 6.059, 14.694], [10.481, 3.792, 17.47], [5.197, 4.252, 13.383], [9.054, 5.876, 19.658], [0.432, 5.876, 16.864], [3.276, 2.733, 13.423], [2.081, 1.891, 14.918], [7.026, 0.529, 12.591], [8.078, 7.936, 14.878], [3.496, 4.465, 14.521], [10.298, 2.86, 12.444], [2.074, 7.167, 18.578]]}, "structure_after_r2SCAN": {"cell_angstrom": [10.5, 10.5, 29.0], "elements": "O O Si O O O O Si O O O Si O O O Si O Si Si O O O O O O O Si O Si Si O O O Si O O Si O Si O Si O O O O Si O O Si O Si O O O O Si O O Si O O Si Si O O Si Si O Si Si O O O Hf O Hf O Hf Hf Hf Hf Hf O O O O O Hf O O O O O O O Hf O Hf O Hf O Hf O O Hf O Hf O Hf O O O Hf O O O O Hf O O O O O Hf O Hf Hf O O O Hf O Hf O O O O Hf O Hf O O O O O O Zr O O Mg Mg O O Zr O Mg O O Zr O Zr Mg O O", "tags": "01110110011110011111010011011001010100000110011000001100011110110000110111122212122222121112121122212221112212111122212212121121121111112222212111111111111111111111", "positions_angstrom": [[8.967, 6.445, 8.414], [7.908, 1.49, 14.773], [1.699, 0.237, 10.766], [5.098, 6.838, 9.913], [9.405, 0.626, 8.3], [7.619, 4.201, 13.378], [9.533, 4.778, 10.614], [9.169, 3.607, 6.545], [5.308, 5.463, 5.587], [4.945, 2.599, 11.388], [1.768, 4.307, 18.025], [7.3, 9.796, 11.853], [3.33, 8.603, 13.41], [7.286, 8.563, 8.178], [1.901, 3.538, 7.827], [2.908, 7.984, 14.849], [3.089, 0.465, 14.399], [2.021, 4.372, 9.25], [9.461, 10.299, 9.66], [2.561, 9.641, 9.886], [4.008, 9.13, 7.667], [3.626, 4.726, 9.396], [6.119, 5.39, 8.019], [0.86, 5.498, 9.088], [3.653, 6.567, 14.872], [8.128, 10.295, 10.551], [3.455, 10.267, 8.662], [5.421, 2.053, 14.085], [3.135, 10.149, 13.017], [6.698, 5.622, 6.467], [3.082, 10.198, 5.505], [0.175, 0.47, 10.435], [2.336, 0.606, 7.839], [6.569, 0.896, 14.065], [7.866, 4.524, 6.12], [1.583, 9.945, 17.796], [9.377, 0.523, 6.673], [7.292, 7.122, 6.112], [1.704, 3.716, 6.225], [3.676, 7.601, 5.371], [1.979, 0.696, 6.244], [1.684, 10.31, 12.322], [6.018, 8.886, 11.378], [3.804, 6.419, 7.551], [4.608, 0.813, 9.185], [6.479, 5.319, 13.416], [4.232, 0.216, 11.957], [8.884, 2.026, 6.221], [8.414, 7.812, 9.089], [9.402, 3.874, 8.13], [4.685, 5.792, 8.742], [0.396, 0.261, 6.096], [1.531, 3.847, 10.719], [-0.026, 1.739, 15.183], [2.661, 4.949, 5.662], [9.754, 5.168, 9.035], [0.123, 4.007, 5.863], [1.327, 7.762, 15.137], [4.659, 2.946, 12.961], [0.608, 5.406, 12.784], [7.739, 7.315, 10.434], [7.172, 8.71, 6.544], [0.245, 4.3, 11.645], [2.592, 1.584, 10.574], [8.358, 9.813, 6.175], [4.127, 9.036, 6.05], [3.829, 6.07, 5.968], [2.122, 2.226, 5.668], [6.22, 7.332, 10.966], [4.191, 1.319, 10.731], [5.762, 9.239, 5.878], [9.718, 8.737, 9.308], [6.885, 4.674, 20.027], [5.501, 6.085, 19.55], [0.253, 2.16, 18.975], [3.492, 9.866, 22.068], [-0.01, 5.985, 23.548], [1.739, 2.03, 23.172], [3.363, 8.944, 18.174], [6.988, 4.622, 22.078], [5.311, 1.006, 19.403], [1.74, 7.282, 23.176], [8.73, 6.032, 21.597], [6.992, 8.43, 23.603], [8.728, 0.781, 21.585], [-0.01, 8.428, 23.599], [2.936, 1.926, 16.514], [-0.01, 4.619, 22.074], [6.791, 10.02, 19.887], [3.598, 8.797, 16.083], [7.154, 2.07, 19.689], [5.243, 8.752, 21.788], [4.459, 7.239, 18.206], [1.739, 6.031, 21.593], [9.309, 7.91, 18.533], [0.244, 8.169, 17.212], [6.987, 3.177, 23.601], [6.989, 9.868, 22.068], [8.736, 3.506, 21.785], [9.07, 3.014, 14.081], [8.739, 8.752, 21.784], [-0.011, 9.867, 22.07], [6.984, 0.735, 23.543], [9.354, 9.134, 15.945], [0.295, 5.882, 14.747], [6.744, 7.963, 16.666], [8.736, 2.031, 23.171], [5.238, 3.505, 21.787], [1.641, 0.78, 19.436], [5.241, 6.034, 21.595], [3.359, 1.962, 19.326], [8.058, 9.012, 13.029], [7.152, 3.58, 18.313], [5.437, 2.525, 17.916], [3.491, 0.732, 23.541], [1.741, 3.502, 21.782], [-0.01, 3.175, 23.594], [8.986, 1.169, 19.444], [5.237, 0.782, 21.583], [3.49, 8.426, 23.599], [8.627, 5.006, 18.106], [1.74, 8.752, 21.784], [8.516, 10.504, 17.954], [5.241, 7.281, 23.181], [7.002, 7.338, 19.631], [3.561, 3.35, 17.721], [5.238, 2.028, 23.171], [9.118, 6.79, 14.405], [3.633, 4.968, 19.832], [-0.018, 0.734, 23.541], [7.483, 8.8, 18.357], [6.018, 5.237, 17.758], [1.784, 5.746, 19.429], [9.555, 4.31, 15.456], [4.203, 4.573, 16.262], [-0.053, 10.276, 20.014], [6.987, 5.985, 23.559], [8.739, 7.282, 23.18], [3.487, 3.174, 23.601], [3.49, 4.618, 22.075], [1.737, 0.779, 21.588], [8.726, 2.522, 17.511], [3.49, 5.984, 23.55], [0.001, 5.081, 19.891], [6.303, 6.335, 12.2], [3.422, 9.929, 19.93], [5.189, 6.424, 16.362], [4.942, 10.28, 17.815], [6.09, 10.124, 14.898], [4.431, 10.683, 15.896], [9.098, 0.727, 16.229], [1.578, 4.163, 15.139], [6.479, 6.266, 14.743], [10.199, 4.09, 17.49], [5.046, 4.494, 13.34], [8.77, 6.252, 19.625], [0.208, 6.186, 16.853], [3.103, 3.001, 13.356], [1.868, 2.168, 14.849], [6.857, 0.716, 12.486], [7.906, 8.19, 14.864], [3.342, 4.722, 14.493], [10.245, 2.995, 12.504], [1.815, 7.522, 18.558]]}, "run_times": ["melt and quench of 2 cells with the learned potential PET-MAD, 64 runs (164 atoms): 2,145 to 4,724 s each on 4 vCPUs (AMD EPYC, Intel Xeon).", "r²SCAN relaxation, 127 runs (164 atoms): 98 to 1,416 s each on 16 vCPUs (AMD EPYC, Intel Xeon).", "HSE06 single point, 4 runs (164 atoms): 370 to 740 s each on 16 vCPUs (AMD EPYC, Intel Xeon)."]}